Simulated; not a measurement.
{"formula": "WO2F2", "space_group": "Pmc2_1", "property": "Seebeck coefficient against doping and temperature", "of": {"carriers": "holes"}, "method": {"name": "Boltzmann equation at a constant relaxation time, on HSE06's bands with spin–orbit coupling, as our own script fitted them to its levels and r²SCAN's", "program": "The DFT code and BoltzTraP2 26.3.1", "known_error": "In our only tests with gaps over 1 eV in r²SCAN, on three oxides and TiCoSb, whose gaps reach 2.2 eV, it fell short of all 14 measured coefficients, typically by a third."}, "notes": ["BoltzTraP2 interpolated the bands from 361 k-points that symmetry leaves distinct, and misses further points near the edges by about 2 meV.", "Each mass is that of one parabolic band with as many holes and the same conductivity or Seebeck coefficient.", "While one sign of carrier conducts, the coefficient depends on how the relaxation time changes with energy, and not on its length. The second set of values has scattering in proportion to the density of states, which in doped crystals missed measurements by more, nearly always falling short, and sometimes had the wrong sign.", "The highest power factor is sought among the dopings of 10¹⁷ to 10²¹ per cm³ that give the coefficient the carriers' own sign, and leave the Fermi level within 0.5 eV of the gap.", "Doping only moves the Fermi level in the static crystal's bands, which is crude at 10²¹ per cm³. Phonon drag and polarons are left out, and whether the crystal can be so doped or so heated isn't calculated.", "The remaining notes are on the crystal's structure and ground state.", "The gap in r²SCAN+rVV10 is typically 20 to 30% too narrow, by our tests."], "caution": "Some of these results are doubtful; see the notes after them.", "structure": {"cell": {"a": 6.459, "b": 3.878, "c": 7.67}, "sites": [["W", "2a", 0, 0.0539, 0], ["O", "2a", 0, 0.0052, 0.2284], ["O", "2a", 0, 0.496, 0.481], ["F", "4c", 0.2798, 0.0186, 0.4654]], "relaxed_in": "r²SCAN+rVV10", "starting_structure": "a calculated one from the Materials Project"}, "values": {"net_doping_per_cm3": [1e+18, 1e+19, 1e+20, 1e+21], "seebeck_coefficient_microvolt_per_K": {"300 K": [623, 424, 227, 50], "600 K": [682, 483, 285, 94], "900 K": [715, 517, 318, 122]}, "seebeck_coefficient_with_scattering_by_density_of_states_microvolt_per_K": {"300 K": [620, 422, 225, 47], "600 K": [680, 481, 283, 90], "900 K": [712, 513, 315, 118]}, "seebeck_coefficient_by_axis_microvolt_per_K": {"a": {"300 K": [541, 343, 148, 19], "600 K": [613, 415, 219, 84], "900 K": [680, 483, 292, 167]}, "b": {"300 K": [621, 422, 224, 50], "600 K": [680, 482, 283, 94], "900 K": [715, 517, 318, 124]}, "c": {"300 K": [626, 427, 230, 51], "600 K": [684, 486, 287, 93], "900 K": [715, 516, 318, 118]}}, "conductivity_over_relaxation_time_1e18_per_ohm_m_s": {"300 K": [0.017, 0.17, 1.7, 17], "600 K": [0.017, 0.17, 1.7, 17], "900 K": [0.017, 0.17, 1.7, 16]}, "conductivity_over_relaxation_time_by_axis_1e18_per_ohm_m_s": {"a": {"300 K": [6.1e-06, 5.9e-05, 0.00048, 0.0014], "600 K": [3.3e-06, 3.2e-05, 0.00029, 0.0016], "900 K": [2.5e-06, 2.5e-05, 0.00024, 0.0018]}, "b": {"300 K": [0.03, 0.3, 3.0, 29], "600 K": [0.029, 0.29, 2.9, 28], "900 K": [0.029, 0.29, 2.9, 28]}, "c": {"300 K": [0.021, 0.21, 2.1, 22], "600 K": [0.022, 0.22, 2.2, 22], "900 K": [0.022, 0.22, 2.2, 21]}}, "fermi_level_below_the_valence_band_top_eV": {"300 K": [-0.13, -0.07, -0.01, 0.14], "600 K": [-0.31, -0.19, -0.06, 0.13], "900 K": [-0.49, -0.31, -0.13, 0.12]}, "conductivity_mass_in_electron_masses": {"300 K": [1.7, 1.7, 1.7, 1.7], "600 K": [1.7, 1.7, 1.7, 1.7], "900 K": [1.7, 1.7, 1.7, 1.7]}, "seebeck_mass_in_electron_masses": {"300 K": [2.7, 2.7, 2.6, 1.7], "600 K": [2.2, 2.1, 2.1, 1.7], "900 K": [1.9, 1.9, 1.8, 1.5]}, "highest_power_factor_over_relaxation_time_1e10_W_per_m_K2_s": {"300 K": 9.6, "600 K": 19, "900 K": 27}, "doping_at_that_power_factor_per_cm3": {"300 K": 2e+20, "600 K": 4e+20, "900 K": 5e+20}, "seebeck_coefficient_at_that_power_factor_microvolt_per_K": {"300 K": 168, "600 K": 170, "900 K": 173}, "gap_of_these_bands_eV": 3.72}, "ground_state": {"method": "r²SCAN+rVV10", "program": "dft", "energy_above_hull_meV_per_atom": 60, "magnetic_order": "none"}, "notes_on_the_results": {"notes": ["The bands are r²SCAN's, corrected by a fit to HSE06's own levels at 42 k-points. Near the edges the fit misses a point that is left out of it by about 1 meV, on average.", "The bands have a gap of 3.72 eV, against a gap of 2.77 eV in r²SCAN with spin–orbit coupling.", "Within 0.3 eV of their top, the valence bands have maxima at the zone-boundary point k = (0.5, 0.5, 0) (one valley). Here k is in the reciprocal axes of the conventional cell. Valleys with a barrier of under 15 meV between them count as one.", "The values without an axis are for grains of all orientations side by side. It can conduct under 5% as well along a as it does at best, so the coefficient there is of little use.", "The remaining notes are on the crystal's structure and ground state.", "The crystal lies 60 meV per atom above another structure of this formula, one from the Materials Project in space group Cmcm."]}, "run_times": {"this_property": ["r²SCAN single point, 2 runs (10 atoms): 7 s (54 k-points) and 16 s (200 k-points) on 4 vCPUs (Intel Xeon 6975P-C).", "r²SCAN single point with band energies, 3 runs (10 atoms, 54 k-points): from 5 s (bands at 10 k-points) to 20 s (bands at 87 k-points) on 4 vCPUs, summing to 41 s.", "r²SCAN+SOC single point with band energies, 6 runs (10 atoms, 54 k-points): from 12 s (bands at 12 k-points) to 48 s (bands at 91 k-points) on 16 vCPUs (Intel Xeon), summing to 3.4 min.", "r²SCAN+SOC single point with band energies (10 atoms, 54 k-points, bands at 4 k-points): 35 s on 4 vCPUs (Intel Xeon).", "Gaussian-process model of a hybrid's correction to the bands, 3 runs: 1 s each on 4 vCPUs (Intel Xeon), summing to 3 s.", "HSE06+SOC single point with band energies, 2 runs (10 atoms, 45 k-points, light settings): 3.5 min (bands at 12 k-points) and 3.5 min (bands at 18 k-points) on 16 vCPUs (Intel Xeon).", "BoltzTraP2, band interpolation and Boltzmann transport (10 atoms, 10 bands, 361 irreducible k-points): 5 s on 4 vCPUs (Intel Xeon).", "BoltzTraP2, band interpolation and search for valleys (10 atoms, 10 bands, 361 irreducible k-points): 3 s on 4 vCPUs (Intel Xeon).", "Together these used 2.9 vCPU-hours."]}}